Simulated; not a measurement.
{"formula": "NaPd6InO8", "space_group": "Pm-3", "property": "Bader charges", "method": {"name": "r²SCAN, with Bader's analysis of the density", "program": "our DFT code", "known_error": "In our tests on over 100 crystals, our DFT code's and VASP's mean charges of an element differed by 0.01 e in the median, and by about 0.3 e at most, in perchlorates, where our DFT code's match a calculation with all the electrons."}, "notes": ["A Bader charge is not an oxidation state: in a salt it's usually smaller, and in an alloy it also counts how the atoms share the space.", "Our own script averages the atoms' charges, and gives any maximum of the density on a bond between two like atoms of a non-metal or metalloid to those atoms.", "Electrons between the atoms, as in an electride, count as an atom's unless the density has a maximum there."], "caution": "The crystal's structure or ground state is in some doubt; see the notes after the results.", "values": {"mean_charges_e": {"Na": 0.89, "Pd": 0.85, "In": 1.91, "O": -0.99}, "mean_basin_volumes_Å3": {"Na": 8.1, "Pd": 14.5, "In": 11.4, "O": 10.3}}, "structure": {"cell": {"a": 5.739}, "sites": [["Na", "1a", 0, 0, 0], ["Pd", "6f", 0.249, 0, 0.5], ["In", "1b", 0.5, 0.5, 0.5], ["O", "8i", 0.2635, 0.2635, 0.2635]], "relaxed_in": "r²SCAN", "starting_structure": "a calculated one, made by putting other elements into a structure from the Materials Project or the Crystallography Open Database and relaxing it with the learned potential PET-OMat"}, "ground_state": {"method": "r²SCAN", "program": "our DFT code", "energy_above_hull_meV_per_atom": 17, "magnetic_order": "none"}, "notes_on_the_results": {"notes": ["The remaining notes are on the crystal's structure and ground state.", "The ground state's bands, in r²SCAN, touch or overlap only slightly, and that functional can close a real gap."]}, "run_times": {"this_property": ["Our DFT code, r²SCAN single point with Bader charges (16 atoms, 432 k-points): 12 s on 4 vCPUs (AMD EPYC)."]}}